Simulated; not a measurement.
{"formula": "CsNpSeS", "space_group": "P-3m1", "property": "refractive index and optical absorption", "method": {"name": "r²SCAN+rVV10 by independent particles, moved to HSE06's gap, without excitons, local fields, phonons or spin–orbit coupling", "program": "dft", "known_error": "In our test on PbTe, whose gap spin–orbit coupling nearly closes, this method falsely made it a solar cell of 28% efficiency."}, "notes": ["Spin–orbit coupling, which is left out, splits a partly filled f shell, and may change the gap and this spectrum markedly.", "The onsets share the error of HSE06's gap. We have no test on such magnets, and in our tests on four magnetic dioxides of actinides HSE06 missed the measured gap by 0.3 eV on average.", "The remaining notes are on the crystal's structure and ground state.", "A partly filled 5f shell has several states in r²SCAN, and a calculation can end in one that is up to 0.1 eV per atom above the lowest, with another gap and another ranking of the magnetic orders.", "The ground state's moments on neptunium are the spins alone, without the orbital moments that spin–orbit coupling brings. The real moments on neptunium, and their order, may be quite different, or they may vanish.", "r²SCAN puts the filled 5f levels of neptunium too high and the empty ones too low, so the real gap may be much wider than r²SCAN's.", "The ground state's two gaps alone don't show whether spin–orbit coupling has inverted the bands.", "With spin–orbit coupling a gap in r²SCAN+rVV10 is usually too narrow, unless the bands are inverted, so it needn't be nearer the real one than the gap without.", "r²SCAN+rVV10 can choose the wrong magnetic order, or give one to a crystal that really has none."], "caution": "Some of these results are doubtful; see the notes after them.", "structure": {"cell": {"a": 4.266, "c": 16.281}, "sites": [["Cs", "2d", "1/3", "2/3", 0.2424], ["Np", "1a", 0, 0, 0], ["Np", "1b", 0, 0, 0.5], ["Se", "2d", "1/3", "2/3", 0.5989], ["S", "2d", "1/3", "2/3", 0.9109]], "relaxed_in": "r²SCAN+rVV10", "starting_structure": "a calculated one from the Open Quantum Materials Database"}, "values": {"refractive_index_at_long_wavelengths": 2.5, "electronic_permittivity": 6.3, "refractive_index_at_589_nm": 2.68, "refractive_index_at_589_nm_by_polarisation": {"across c": 2.84, "along c": 2.37}, "birefringence_at_long_wavelengths": 0.45, "birefringence_at_589_nm": 0.468, "abbe_number": null, "onset_of_direct_absorption_at_1_per_μm_eV": 1.43, "onset_above_band_gap_eV": 0.45, "onset_of_direct_absorption_at_10_per_μm_eV": 1.85, "direct_absorption_at_589_nm_per_μm": 18, "efficiency_of_an_ideal_solar_cell_0.5_μm_thick_by_direct_absorption_percent": 19.7}, "ground_state": {"method": "r²SCAN+rVV10", "program": "dft", "energy_above_hull_meV_per_atom": 2, "magnetic_order": "ferromagnetic", "kind_of_order_is_decided_in_this_method": false}, "notes_on_the_results": {"notes": ["Spin–orbit coupling takes much of r²SCAN+rVV10's gap, so this spectrum, which lacks it, may be far from the real one.", "Every transition is moved up by 0.83 eV, which makes the least direct gap 1.43 eV, as in HSE06. The band gap in HSE06 is 0.99 eV, and without phonons nothing is absorbed between the two.", "The transition across r²SCAN+rVV10's least direct gap, at M, is weak: its Kane energy 2|p|²/m is 0.95 eV, as a mean over polarisations (1.4 across c and 0.00 along c). The first transition at that point whose mean Kane energy is 1 eV or more lies 0.60 eV higher.", "Some polarisation reaches 1 per μm at 1.43 eV, and at 2.09 eV all of them do, a spread of 0.66 eV. By axis, it is first reached at 1.43 eV across c and 2.09 eV along c.", "Up to 8 eV, the mean ε₂, smoothed by 0.1 eV, has peaks of 4.2 at 2.1 eV, 3.8 at 2.7 eV and 5.5 at 5.4 eV.", "Light of 589 nm lies above the direct gap, so the index there is the real part of a complex one, which we haven't tested and which can change fast with the wavelength. The mean index doesn't rise from 656 nm to 486, where it is 2.75 and 2.39, so it has no Abbe number.", "The mean indices, the absorption, its onsets and the efficiency are from n and k averaged over the three principal polarisations, whose permittivities are the eigenvalues of the complex tensor. The electronic permittivity is the mean of those eigenvalues in the static limit, and so needn't be the mean index squared. At 589 nm the three polarisations have indices of 2.37, 2.84 and 2.84, and coefficients 4πk/λ of 1.1, 26 and 26 per μm. Where the polarisations differ much, a real film or powder can be far from their mean, depending on its grains' size and orientation.", "Sunlight (AM1.5G) offers 49.0 mA/cm² above the band gap of 0.99 eV, of which a film 500 nm thick on a mirror, with no reflection at its front, absorbs 31.3 by direct transitions. With only the radiative loss of a perfect absorber with that gap, a film's efficiency would be 19.7%. With so indirect a gap a real film also absorbs with a phonon's help, as silicon does, and could be far more efficient. That is as uncertain as the absorption near the edge.", "The shift exceeds the gap that it corrects, so the strength of the absorption near the edge is uncertain. Where that absorption is strong, the index is uncertain too, even at long wavelengths. A first run for the transitions at the least direct gap, which isn't listed, settled in another electronic state. It was repeated from the ground state's saved density, and its time includes finding that density again. That density is from an SCF without the optical output, with a smearing of 0.05 eV, starting moments of up to 3.72 μB (the ground state's reach 3.72) and the setting mixing: {negative_modes: turned}. The listed iterations are the optical run's alone. In a magnet one shift for all transitions is crude, and those within an ion's own shell, which colour many such crystals, are missing. With Np, spin–orbit coupling could lower the edge by anything from almost nothing to about 1.2 eV, and no value from this spectrum is corrected for that. If p, d or f levels of Np form a band edge, spin–orbit coupling mixes them, which can brighten a weak or forbidden transition, though not one that parity forbids, and can shrink the spread between polarisations. r²SCAN+rVV10 misplaces the f levels of Np, so the transitions from or to them are unreliable.", "The remaining notes are on the crystal's structure and ground state.", "The magnetic order is undecided, since the states that were compared may fill their orbitals differently.", "The gap depends on the magnetic order: on the k-points of the final runs in r²SCAN+rVV10, an order with opposed spins at +4.1 meV per Np has a gap about 0.7 eV wider than the given order's.", "A run with spin–orbit coupling can settle in several states, so it was started both afresh and from the saved density of a run without the coupling. The start from the density gives the values with the coupling, since it ended 142 meV per Np atom below the fresh start, which had no gap, or one under 0.05 eV. The run without the coupling on the same k-mesh was started from the saved density too, since a fresh one doesn't reliably find the ground state. These starts can't rule out a still lower state. Each run that read the density was on the DFT code, and its time includes a repeat of the run that saved it."]}, "run_times": {"this_property": ["HSE06 single point with band energies, 2 runs (8 atoms, 36 k-points, bands at 3 k-points, spin-polarised): 2.4 to 2.6 min each on 16 vCPUs (Intel Xeon).", "PBEsol+U single point, 2 runs (8 atoms, 16 k-points, spin-polarised): 11 to 70 s each on 4 vCPUs (Intel Xeon).", "PBEsol+U search for the lowest filling of the orbitals (8 atoms, 16 k-points, spin-polarised, light settings): 98 s on 4 vCPUs (Intel Xeon).", "r²SCAN+rVV10 single point with independent-particle optics, stopped by an error (8 atoms, 288 k-points, 69 empty bands, spin-polarised): 53 s on 16 vCPUs (Intel Xeon).", "r²SCAN+rVV10 single point with independent-particle optics, 2 runs (8 atoms, 288 k-points, spin-polarised): 2.3 min (1 k-point for the optics, 38 empty bands) and 6.5 min (69 empty bands, k·p interpolation between the k-points) on 16 vCPUs (Intel Xeon).", "Together these used 4.1 vCPU-hours."]}}